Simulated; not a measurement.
{"material": "amorphous In₅₀Mg₃₀W₂₀ oxide", "nominal_atomic_percent": {"In": 18.87, "Mg": 11.32, "O": 62.26, "W": 7.55}, "how_its_cells_were_made": "The learned potential PET-MAD-S 1.6 cooled 6 melts of about 100 atoms (starting temperature 2900 to 4400 K) at 64 to 96 K/ps, with its pressure corrected to DFT's, to 45% of their starting temperature, and then to 300 K in a few ps. VASP, in r²SCAN+rVV10 without spin, then relaxed each glass's atoms and volume at 0 K. Springs kept the hot anions from pairing. So fast a quench leaves more disorder than a real glass has, and the composition may really crystallise or unmix.", "cell": "Number 1 of 5. One cell's values scatter about the glass's.", "atoms_in_the_cell": {"In": 18, "Mg": 11, "O": 62, "W": 8}, "structure": {"method": "A learned potential's quench, last relaxed in r²SCAN+rVV10 by our DFT code.", "cubic_cell_side_angstrom": 10.998, "positions_angstrom": {"In": [[9.3, 8.91, 5.09], [9.27, 4.72, 4.73], [2.45, 5.8, 9.54], [2.69, 1.31, 7.35], [3.07, 3.31, 4.22], [10.87, 5.04, 1.48], [7.99, 1.4, 3.77], [5.43, 1.08, 1.89], [9.24, 9.6, 1.91], [5.39, 7.23, 8.48], [7.95, 6.55, 2.24], [5.9, 3.04, 6.4], [8.54, 6.79, 10.09], [7.68, 10.92, 6.94], [5.4, 4.73, 10.61], [2.31, 0.54, 10.86], [3.8, 8.8, 0.68], [7.18, 7.0, 5.46]], "Mg": [[0.46, 7.32, 3.36], [5.83, 8.99, 3.38], [6.52, 9.08, 10.83], [5.11, 0.61, 4.84], [2.71, 0.18, 3.16], [10.43, 6.92, 7.45], [8.03, 3.68, 0.95], [5.95, 4.29, 3.14], [3.0, 9.32, 8.63], [10.97, 1.46, 5.36], [4.41, 5.88, 5.88]], "O": [[6.56, 2.94, 8.37], [1.74, 2.6, 5.69], [9.07, 5.46, 0.56], [4.8, 7.65, 4.8], [6.08, 6.06, 6.89], [1.88, 9.56, 0.5], [3.1, 7.55, 2.34], [3.21, 0.38, 9.11], [7.63, 8.15, 3.64], [4.59, 8.81, 9.71], [2.02, 7.81, 9.73], [10.34, 9.83, 0.14], [3.67, 7.64, 7.08], [7.36, 5.37, 3.99], [1.09, 5.77, 7.89], [9.58, 10.96, 5.88], [2.8, 10.01, 6.69], [9.18, 10.64, 8.53], [0.31, 7.39, 1.11], [7.1, 7.95, 9.32], [2.57, 5.1, 5.69], [9.76, 2.57, 4.2], [5.05, 2.57, 10.67], [7.27, 4.92, 9.7], [6.52, 5.05, 1.36], [1.26, 3.12, 2.87], [9.11, 5.72, 8.21], [10.46, 8.95, 3.42], [9.33, 6.79, 5.73], [4.34, 5.35, 8.87], [5.6, 8.66, 1.51], [4.38, 1.62, 6.34], [7.85, 2.2, 10.56], [6.84, 2.6, 2.44], [3.91, 10.0, 4.32], [3.66, 0.08, 1.39], [6.92, 1.35, 5.58], [1.45, 5.65, 2.9], [7.93, 3.95, 6.38], [0.75, 1.32, 0.89], [2.06, 3.3, 8.18], [8.2, 8.18, 0.83], [4.03, 1.65, 3.49], [3.98, 4.62, 2.61], [9.45, 3.04, 8.63], [6.41, 10.92, 3.38], [10.4, 7.66, 9.42], [9.86, 3.17, 1.64], [9.91, 5.94, 3.13], [0.59, 0.88, 7.18], [6.4, 0.36, 8.49], [9.4, 0.61, 2.41], [4.95, 4.16, 4.95], [6.27, 0.13, 0.1], [1.72, 5.07, 0.42], [0.89, 9.99, 9.05], [10.8, 8.8, 6.82], [0.84, 0.7, 3.66], [1.85, 7.97, 4.82], [10.72, 4.22, 6.21], [3.94, 6.19, 0.29], [7.44, 9.05, 6.17]], "W": [[8.21, 4.14, 8.2], [0.0, 1.89, 2.42], [6.39, 1.53, 9.88], [2.92, 5.85, 1.83], [3.31, 8.65, 5.52], [10.73, 10.37, 7.73], [1.4, 4.28, 6.8], [0.46, 8.49, 10.71]]}}, "density": {"method": "The volume that VASP's r²SCAN+rVV10 gave after the learned potential's quench.", "known_error": "It was 4% from the measured density (root mean square) in 45 oxide glasses and dense films.", "g_per_cm3": 5.99}, "thermal_conductivity": {"method": "Calculated by the harmonic theory of Allen and Feldman, in r²SCAN+rVV10 without spin, by our plane-wave PAW DFT code. That relaxed the cell's atoms again at its volume, to 0.003 eV/Å, and found its force constants by perturbation theory, at 500 eV and Γ. They were interpolated to 4×4×4 wavevectors, with the long-ranged forces of the Born charges. A mode's diffusivity sums its couplings to the others by the heat flux, and we gave that sum's delta function a Gaussian's standard deviation of 1.1 meV, which is four spacings of the lower half of the modes. The modes have Bose–Einstein statistics, and the structure is frozen at every temperature. Anharmonicity, the long free paths of sound waves, any electrons' heat and a film's interfaces are left out.", "known_error": "It usually reads low, and it failed its check on films. For about 55 bulk oxide glasses at room temperature, it gave a median 0.8 of the measured value, and 0.65 to 1.1 for eight in ten. About a quarter of those were measured as diffusivities, which we multiplied by our own heat capacities. For 19 oxide and nitride films the median was 0.8 too, but that range was 0.5 to 1.6, and it predicted the changes between one laboratory's films no better than assuming none. In–Zn and In–Ga–Zn oxides read 0.45 to 0.75, and no oxide of Hf or Zr could be checked. Other temperatures are nearly unchecked, and the cold values can be much lower still, as Si₃N₄'s was at 100 K.", "cautions": ["Some of these results are doubtful; see the notes after them."], "at_300_k_w_per_m_k": 0.672, "along_x_y_and_z_at_300_k_w_per_m_k": [0.686, 0.647, 0.684], "by_temperature_w_per_m_k": {"100 K": 0.366, "150 K": 0.487, "200 K": 0.572, "250 K": 0.631, "300 K": 0.672, "400 K": 0.724, "500 K": 0.752, "600 K": 0.769}, "notes_on_the_results": {"cautions": ["In this cell, some interpolated modes away from Γ are imaginary, and are left out."]}}, "dielectric_response": {"method": "Perturbation theory in r²SCAN+rVV10 by our DFT code, on a shifted 2×2×2 mesh, with the ions' part from the harmonic modes at Γ. One soft mode can dominate that part in a cell.", "known_error": "These weren't themselves checked against measurements. In 356 oxide cells both constants were a median 2% above those of a method in VASP, whose static constant erred by about 25% against measured oxides. That one was 1.6 to 1.8 times too high for five of nine films with much La or Zr, and only 0.4 to 0.6 of the four highest measured constants, those of Nb₂O₅, SrTa₂O₆, LaLuO₃ and a bismuth borate.", "electronic_dielectric_constant": 3.86, "static_dielectric_constant": 20.3, "mean_born_charges_e": {"In": 3.28, "Mg": 2.16, "O": -2.02, "W": 5.32}}, "notes_on_the_results": {"remarks": ["One melt gave no relaxation. The relaxation stalled."]}, "run_times": ["r²SCAN+rVV10 relaxation, perturbation theory with a field and Allen–Feldman sums in our DFT code (99 atoms): 599 s on 16 vCPUs (AMD EPYC)."]}